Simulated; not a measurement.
{"formula": "MnGaF5", "space_group": "Immm", "property": "Bader charges", "method": {"name": "r²SCAN+U (U = 1.7 eV on Mn), with Bader's analysis of the density", "program": "our DFT code", "known_error": "In our tests on over 100 crystals, our DFT code's and VASP's mean charges of an element differed by 0.01 e in the median, and by about 0.3 e at most, in perchlorates, where our DFT code's match a calculation with all the electrons."}, "notes": ["A Bader charge is not an oxidation state: in a salt it's usually smaller, and in an alloy it also counts how the atoms share the space.", "Our own script averages the atoms' charges, and gives any maximum of the density on a bond between two like atoms of a non-metal or metalloid to those atoms.", "The remaining notes are on the crystal's structure and ground state.", "In our tests on five chlorides and bromides, the gap in r²SCAN with a U was up to 1.5 eV too narrow. We have tested no fluoride, whose gap may be several eV too narrow.", "r²SCAN+U can choose the wrong magnetic order, or give one to a crystal that really has none."], "caution": "The crystal's structure or ground state is in some doubt; see the notes after the results.", "structure": {"cell": {"a": 3.737, "b": 6.342, "c": 7.746}, "sites": [["Mn", "2a", 0, 0, 0], ["Ga", "2c", 0.5, 0.5, 0], ["F", "2d", 0.5, 0, 0.5], ["F", "4h", 0, 0.2992, 0.5], ["F", "4i", 0, 0, 0.2593]], "relaxed_in": "r²SCAN+U (U = 1.7 eV on Mn)", "starting_structure": "a guess, made by putting other elements into a known structure and scaling its cell"}, "values": {"mean_charges_e": {"Mn": 1.69, "Ga": 2.24, "F": -0.79}, "mean_basin_volumes_Å3": {"Mn": 10.9, "Ga": 6.3, "F": 14.9}}, "ground_state": {"method": "r²SCAN+U", "program": "our DFT code", "energy_above_hull_meV_per_atom": 22, "magnetic_order": "antiferromagnetic"}, "notes_on_the_results": {"notes": ["The remaining notes are on the crystal's structure and ground state.", "Another structure of this formula, one from Alexandria in space group C2/c, lies 12 meV per atom below the crystal."]}, "run_times": {"this_property": ["Our DFT code, r²SCAN+U single point with Bader charges (14 atoms, 250 k-points, spin-polarised): 22 s on 16 vCPUs (AMD EPYC)."]}}